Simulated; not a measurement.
{"formula": "AgSCN", "space_group": "Pnnm", "property": "orbital make-up of the electronic states", "method": {"name": "r²SCAN, with Löwdin's projections of the states", "program": "our DFT code", "known_error": "In our tests on 61 crystals, our DFT code and VASP agreed within 0.05 eV on a centre and 1 point on a share nine times in ten, but another choice of orbitals often changes a share by 10 to 60% of itself, and typically moves a centre by 0.1 eV, or by 0.3 for an early metal's d and 0.7 for a metal's p."}, "notes": ["Our DFT code projects the states on free atoms' orbitals, made orthogonal by Löwdin's method, and our own script averages over energy, so counts and shares are approximate.", "A shell's centre is the mean energy of the middle 80% of its filled states, over all its element's atoms, and its marks are the means around their 10% and 90% points. Its count includes its share of the bonds, so a formally empty shell has one too.", "What a shell has below the lowest energy that is counted, as in the 2s bands of N, O and F, is left out, so its count can be short.", "Energies are from the valence-band top, and states are counted down to −12 eV. A shell may have gaps between its marks, so its centre is a mean and needn't be a level. Weight in a distant band can pull a mark far out, and the centre too.", "The shares of the highest filled and the lowest empty state are means over any states that are degenerate with them. Those within 0.3 eV can differ, since a flatter band nearby can outweigh that state.", "The remaining notes are on the crystal's structure and ground state.", "r²SCAN puts Cu's and Ag's filled d levels too high, so such a compound's gap is typically 0.6 to 1.1 eV too narrow, and can close."], "caution": "Some of these results are doubtful; see the notes after them.", "values": {"filled_shells": {"Ag 4d": {"electrons_per_atom": 9.9, "centre_eV": -2.68, "lower_mark_eV": -4.4, "upper_mark_eV": -1.3}, "C 2p": {"electrons_per_atom": 2.1, "centre_eV": -4.97, "lower_mark_eV": -6.3, "upper_mark_eV": -2.9}, "N 2p": {"electrons_per_atom": 3.7, "centre_eV": -4.45, "lower_mark_eV": -6.7, "upper_mark_eV": -1.4}, "S 3p": {"electrons_per_atom": 4.3, "centre_eV": -3.72, "lower_mark_eV": -7.4, "upper_mark_eV": -0.6}}, "shares_within_0.3_eV_of_the_valence_band_top_percent": {"S 3p": 50, "Ag 4d": 34, "N 2p": 14, "the rest": 2}, "shares_within_0.3_eV_of_the_conduction_band_bottom_percent": {"C 2p": 6, "N 2p": 4, "S 3p": 2, "Ag 4d": 1, "the rest": 87}, "shares_of_the_highest_filled_state_percent": {"S 3p": 52, "Ag 4d": 34, "N 2p": 13, "the rest": 1}, "shares_of_the_lowest_empty_state_percent": {"N 2p": 2, "S 3p": 2, "C 2p": 1, "Ag 4d": 1, "the rest": 94}}, "structure": {"cell": {"a": 6.948, "b": 11.255, "c": 4.139}, "sites": [["Ag", "4g", 0.168, 0.1443, 0], ["C", "4g", 0.3463, 0.872, 0], ["N", "4g", 0.2495, 0.9567, 0], ["S", "4g", 0.4778, 0.7499, 0]], "relaxed_in": "r²SCAN", "starting_structure": "a calculated one from the Materials Project"}, "ground_state": {"method": "r²SCAN", "program": "our DFT code", "energy_above_hull_meV_per_atom": 276, "magnetic_order": "none"}, "notes_on_the_results": {"notes": ["The rest of the states lies in shells that aren't named, such as most elements' outer s, or in no orbital, as between the atoms. At the conduction-band bottom it is so large that the named shells are a poor description. Most metals' empty p shells aren't projected on, so their neighbours' counts and shares take in part of that weight.", "The remaining notes are on the crystal's structure and ground state.", "Another structure of this formula, a measured one (COD 8100412) in space group C2/c, lies 7 meV per atom below the crystal."]}, "run_times": {"this_property": ["Our DFT code, r²SCAN single point with density of states (16 atoms, 72 k-points, 560-point k-mesh for the density of states): 21 s on 16 vCPUs (AMD EPYC)."]}}